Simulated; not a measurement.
{"formula": "Na2TlAg3Br6", "space_group": "C2/m", "property": "effective masses", "method": {"name": "r²SCAN+rVV10 without spin–orbit coupling or phonons, as the bare bands' conductivity masses, averaged over each edge's carriers at 300 K", "program": "The DFT code and BoltzTraP2 26.3.1", "known_error": "In our tests against HSE06 with spin–orbit coupling, r²SCAN's mean masses were 8% off for the electrons of 12 semiconductors and 13% off for the holes of nine, which were mostly too light."}, "notes": ["A carrier's mass is the harmonic mean over directions.", "The distance to the next band is the least at one k-point, among the states within 0.1 eV of the edge.", "Spin–orbit coupling on its heavy atoms can change the masses markedly.", "Coordinates of k are in the reciprocal axes of the conventional cell.", "The remaining notes are on the crystal's structure and ground state.", "r²SCAN+rVV10 puts Cu's and Ag's filled d levels too high, so such a compound's gap is typically 1 to 2 eV too narrow, and can close."], "structure": {"cell": {"a": 18.143, "b": 4.196, "c": 8.48, "beta": 102.5}, "sites": [["Na", "4i", 0.3314, 0, 0.662], ["Tl", "2a", 0, 0, 0], ["Ag", "2c", 0, 0, 0.5], ["Ag", "4i", 0.3362, 0, 0.1696], ["Br", "4i", 0.1657, 0, 0.5855], ["Br", "4i", 0.1785, 0, 0.0879], ["Br", "4i", 0.4961, 0, 0.278]], "relaxed_in": "r²SCAN+rVV10", "starting_structure": "a calculated one from the Alexandria database"}, "values": {"electron_mass_mₑ": 0.69, "electron_masses_by_direction_mₑ": {"along b": 0.49, "at 5° from the normal to the ab plane": 0.63, "at 5° from a": 1.3}, "electron_density_of_states_mass_mₑ": 1.0, "effective_density_of_conduction_states_at_300_K_per_cm3": 2.6e+19, "conduction_bottom_at": "near k = (0.38, 0, −0.01)", "distance_to_the_next_conduction_band_eV": 0.64, "hole_mass_mₑ": 0.57, "hole_masses_by_direction_mₑ": {"at 2° from c": 0.35, "along b": 0.45, "at 2° from the normal to the bc plane": 5.2}, "hole_density_of_states_mass_mₑ": 1.3, "effective_density_of_valence_states_at_300_K_per_cm3": 3.9e+19, "valence_top_at": "near k = (0.99, 0.22, −0.5)", "distance_to_the_next_valence_band_eV": 0.72}, "ground_state": {"method": "r²SCAN+rVV10", "program": "dft", "energy_above_hull_meV_per_atom": 38, "magnetic_order": "none"}, "run_times": {"this_property": ["r²SCAN+rVV10 single point with band energies, 5 runs (12 atoms, 36 k-points): from 11 s (bands at 58 k-points) to 17 s (bands at 320 k-points) on 16 vCPUs (Intel Xeon), summing to 67 s.", "r²SCAN+rVV10 single point with band energies (12 atoms, 36 k-points, bands at 2 k-points): 15 s on 4 vCPUs (Intel Xeon).", "BoltzTraP2, band interpolation and Boltzmann transport (12 atoms, 2 bands, 560 irreducible k-points): 5 s on 4 vCPUs (AMD EPYC).", "Together these used 19 vCPU-minutes."]}}